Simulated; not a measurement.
{"formula": "In3Ga2F9", "space_group": "R-3c", "property": "refractive index and optical absorption", "method": {"name": "r²SCAN by independent particles, moved to HSE06's gap, without excitons, local fields, phonons or spin–orbit coupling", "program": "dft", "known_error": "In our tests on 54 crystals with direct gaps over 1.2 eV, it missed the refractive index measured below the gap by 3% on average, while Abbe numbers were about a quarter too high, and absorption near the edge was often only half the measured."}, "notes": ["The onsets rest on HSE06's gap, which is too narrow in such halides, and leave out excitons, which lower a real edge and so take back part of that error. In our tests on five, that gap lay from 1.5 eV under the measured edge of absorption to 0.3 above it.", "Coordinates of k are in the reciprocal axes of the conventional cell.", "The remaining notes are on the crystal's structure and ground state.", "The gap of a halide in r²SCAN is typically 25 to 35% too narrow, by our tests."], "values": {"refractive_index_at_long_wavelengths": 1.79, "electronic_permittivity": 3.2, "refractive_index_at_589_nm": 1.85, "refractive_index_at_589_nm_by_polarisation": {"across c": 1.86, "along c": 1.83}, "birefringence_at_long_wavelengths": 0.022, "birefringence_at_589_nm": 0.024, "abbe_number": 18, "onset_of_direct_absorption_at_1_per_μm_eV": 4.44, "onset_above_band_gap_eV": 0.21, "onset_of_direct_absorption_at_10_per_μm_eV": 4.62, "direct_absorption_at_589_nm_per_μm": 0, "efficiency_of_an_ideal_solar_cell_0.5_μm_thick_by_direct_absorption_percent": 0.0}, "structure": {"cell": {"a": 10.556, "c": 14.336}, "sites": [["In", "18e", 0.3772, 0, 0.25], ["Ga", "12c", 0, 0, 0.1531], ["F", "18e", 0.8652, 0, 0.25], ["F", "36f", 0.0165, 0.1603, 0.0912]], "relaxed_in": "r²SCAN", "starting_structure": "a calculated one from the Alexandria database"}, "ground_state": {"method": "r²SCAN", "program": "dft", "energy_above_hull_meV_per_atom": 67, "magnetic_order": "none"}, "notes_on_the_results": {"notes": ["Every transition is moved up by 0.63 eV, which makes the least direct gap 4.33 eV, as in HSE06. The band gap in HSE06 is 4.23 eV, and without phonons nothing is absorbed between the two.", "The transition across r²SCAN's least direct gap, at a point near k = (0, 0, 0.93), is weak: its Kane energy 2|p|²/m is 0.24 eV, as a mean over polarisations (0.36 across c and 0.00 along c). That is summed over the 2 transitions within about 0.03 eV of the lowest. The first transition at that point whose mean Kane energy is 1 eV or more lies 0.16 eV higher.", "Some polarisation reaches 1 per μm at 4.42 eV, and at 4.77 eV all of them do, a spread of 0.34 eV. By axis, it is first reached at 4.42 eV across c and 4.77 eV along c.", "Up to 11 eV, the mean ε₂, smoothed by 0.1 eV, has peaks of 6.8 at 5.1 eV and 2.9 at 8.3 eV."]}, "run_times": {"this_property": ["HSE06 single point with band energies (28 atoms, 3×3×3 k-mesh, bands at 4 k-points): 55 s on 16 vCPUs (AMD EPYC).", "r²SCAN single point with independent-particle optics (28 atoms, 50 k-points, 222 bands, k·p interpolation between the k-points): 95 s on 4 vCPUs (AMD EPYC).", "r²SCAN single point with independent-particle optics (28 atoms, 50 k-points, 1 k-point for the optics, 52 empty bands): 32 s on 4 vCPUs (AMD EPYC).", "Together these used 23 vCPU-minutes."]}}